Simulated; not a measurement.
{"material": "amorphous Ta₀.₇La₀.₃O₂.₂ on Si", "family": "amorphous insulators on silicon, germanium and other cubic channels", "design": {"channel": "Si", "host": "Ta", "guest": "La", "share": 0.3, "nitrogen": 0}, "what": "one cell of amorphous Ta₀.₇La₀.₃O₂.₂", "formula": "La9Ta21O66", "method": "Quenched from the melt with the learned potential PET-MAD, which also gave the vibrations, and relaxed with its cell in r²SCAN (our DFT code). The gap with vibrations is from one snapshot, so its difference from the gap at rest is noisy. A gap is at Γ. It passes over one filled level for every 20 anions, and up to as many empty ones that are spread over fewer than ten atoms. The optical permittivity is from r²SCAN in VASP.", "check_against_measurements": {"summary": "This method failed its check, against internal photoemission from one group on 12 channels and photoemission from seven groups on silicon. Between channels, a change in the insulator's conduction edge over the channel's valence edge was 0.68 eV off (root mean square), where 0.5 was allowed and predicting no change gives 0.70. A change of insulator was 0.69 eV off for electrons, against 0.64, and 0.87 for holes, against 0.92. Without silica, both were about twice as far off as predicting no change. Against internal photoemission, the conduction edges of insulators other than silica lay 0.5 eV too low on silicon, on average, and 0.5 eV too high on germanium. Barriers for holes were 0.7 eV too high on average, and Al₂O₃'s and HfO₂'s on silicon 0.9 to 2.3 eV too high. Nine of the alloy channels weren't compared, SiGe among them. The channel's gap, which the barrier for electrons subtracts, is unchecked, as are the density, the permittivity and the bonds.", "properties": {}}, "caveats": ["By our own rule, a cell is partly crystallised if its cations' strongest Bragg peak is over half a perfect crystal's. Glassy ones have 0.15 to 0.4 of it, and some lie between.", "The hybrid's gaps of these glasses can miss those of real films by about 2 eV either way. Silica's is 9.9 eV against a measured 8.9 (Afanas'ev and Stesmans, 2000)."], "quench_ps": 14.1, "partly_crystallised": false, "density_g_cm3": 7.383, "optical_permittivity_zz": 4.192, "gap_ev": {"r2scan": 4.041, "hse06": 5.119, "dielectric_dependent_pbe0": 5.782, "dielectric_dependent_pbe0_with_vibrations": 5.364}, "cations": {"La": {"anions_around": 7.556, "median_bond_angstrom": 2.489}, "Ta": {"anions_around": 5.762, "median_bond_angstrom": 1.976}}, "largest_force_left_ev_angstrom": 0.016, "structure_from_learned_potential": {"lattice_angstrom": [[11.104, 0.0, 0.0], [0.0, 11.104, 0.0], [0.0, 0.0, 11.104]], "sites_fractional": [["O", 0.1515, 0.1759, 0.2281], ["O", 0.3811, 0.1367, 0.2841], ["La", 0.3938, 0.5306, 0.8273], ["La", 0.7863, 0.2902, 0.4589], ["O", 0.5387, 0.6573, 0.7196], ["O", 0.7447, 0.618, 0.8429], ["O", 0.6887, 0.9071, 0.6201], ["O", 0.4386, 0.9214, 0.1351], ["Ta", 0.3147, 0.2228, 0.9383], ["La", 0.3215, 0.344, 0.2385], ["O", 0.7948, 0.3382, 0.8376], ["Ta", 0.9896, 0.2834, 0.2411], ["O", 0.3429, 0.4753, 0.4142], ["La", 0.5327, 0.0443, 0.6779], ["O", 0.1908, 0.6721, 0.4702], ["O", 0.0785, 0.9266, 0.8488], ["Ta", 0.1457, 0.7532, 0.1785], ["O", 0.6704, 0.4769, 0.3673], ["O", 0.132, 0.4258, 0.3096], ["O", 0.313, 0.6479, 0.6727], ["Ta", 0.2376, 0.972, 0.7865], ["O", 0.5892, 0.9753, 0.2927], ["O", 0.7312, 0.3227, 0.0582], ["Ta", 0.1762, 0.4992, 0.4565], ["Ta", 0.994, 0.8248, 0.7281], ["O", 0.4996, 0.4381, 0.1807], ["La", 0.9676, 0.4569, 0.7084], ["O", 0.2001, 0.3893, 0.5924], ["O", 0.9055, 0.1553, 0.1883], ["O", 0.8642, 0.0994, 0.9276], ["O", 0.5728, 0.7418, 0.2918], ["O", 0.157, 0.8608, 0.6538], ["La", 0.5317, 0.5683, 0.505], ["Ta", 0.6795, 0.743, 0.7255], ["Ta", 0.6581, 0.4142, 0.208], ["O", 0.6397, 0.8128, 0.0617], ["O", 0.7204, 0.6767, 0.5769], ["Ta", 0.7187, 0.8452, 0.2201], ["O", 0.9341, 0.7898, 0.5624], ["O", 0.1634, 0.5995, 0.0813], ["Ta", 0.4876, 0.8366, 0.9776], ["Ta", 0.7279, 0.1802, 0.9565], ["Ta", 0.741, 0.4724, 0.9408], ["Ta", 0.8298, 0.9299, 0.5298], ["O", 0.3265, 0.3246, 0.7932], ["O", 0.3154, 0.7312, 0.2359], ["O", 0.952, 0.998, 0.6442], ["O", 0.9247, 0.5146, 0.9675], ["O", 0.2626, 0.3674, 0.0203], ["O", 0.8329, 0.8297, 0.7993], ["O", 0.0402, 0.6986, 0.2862], ["O", 0.4318, 0.7563, 0.4724], ["O", 0.0662, 0.0021, 0.4214], ["O", 0.9919, 0.2427, 0.4085], ["Ta", 0.2908, 0.7721, 0.5718], ["La", 0.0218, 0.0298, 0.0606], ["O", 0.0477, 0.8076, 0.052], ["O", 0.5871, 0.4328, 0.876], ["Ta", 0.2801, 0.2382, 0.6405], ["O", 0.0043, 0.5117, 0.51], ["O", 0.6388, 0.0814, 0.0608], ["O", 0.0389, 0.3306, 0.078], ["O", 0.5754, 0.868, 0.8308], ["O", 0.3562, 0.1116, 0.7906], ["O", 0.843, 0.0871, 0.4739], ["O", 0.1672, 0.9291, 0.2136], ["O", 0.8552, 0.3896, 0.2657], ["O", 0.4401, 0.6828, 0.9716], ["O", 0.6155, 0.1852, 0.827], ["O", 0.6158, 0.2392, 0.2578], ["O", 0.1569, 0.1174, 0.6863], ["O", 0.4282, 0.1861, 0.0565], ["O", 0.3303, 0.9008, 0.9079], ["O", 0.3612, 0.9138, 0.6659], ["O", 0.1886, 0.1176, 0.9455], ["Ta", 0.526, 0.105, 0.1978], ["Ta", 0.2054, 0.0514, 0.3398], ["O", 0.9508, 0.2582, 0.6289], ["O", 0.6998, 0.54, 0.0908], ["O", 0.8373, 0.9194, 0.1293], ["Ta", 0.4329, 0.8336, 0.2962], ["O", 0.3261, 0.9367, 0.3975], ["Ta", 0.0273, 0.1314, 0.5487], ["Ta", 0.0936, 0.4693, 0.9999], ["O", 0.4163, 0.192, 0.5701], ["La", 0.8598, 0.7379, 0.0002], ["O", 0.1997, 0.1735, 0.48], ["O", 0.7519, 0.4299, 0.6224], ["O", 0.8016, 0.7, 0.2114], ["O", 0.5052, 0.42, 0.6561], ["La", 0.8687, 0.639, 0.4035], ["O", 0.0151, 0.6695, 0.7728], ["O", 0.1347, 0.4611, 0.8415], ["O", 0.6524, 0.213, 0.6025], ["Ta", 0.642, 0.3396, 0.714], ["O", 0.7935, 0.8549, 0.3826]]}, "structure_after_r2scan": {"lattice_angstrom": [[11.08, -0.12, -0.073], [-0.12, 11.108, -0.057], [-0.073, -0.057, 11.16]], "sites_fractional": [["O", 0.1467, 0.1736, 0.2308], ["O", 0.3777, 0.1297, 0.2856], ["La", 0.3895, 0.5353, 0.8175], ["La", 0.7892, 0.2925, 0.4629], ["O", 0.5388, 0.6568, 0.717], ["O", 0.742, 0.6184, 0.8479], ["O", 0.6909, 0.906, 0.6274], ["O", 0.4385, 0.9264, 0.133], ["Ta", 0.317, 0.2271, 0.9388], ["La", 0.3212, 0.3412, 0.239], ["O", 0.7924, 0.3369, 0.8386], ["Ta", 0.9877, 0.2804, 0.2412], ["O", 0.3448, 0.4771, 0.4118], ["La", 0.5363, 0.0428, 0.68], ["O", 0.1909, 0.6725, 0.4579], ["O", 0.086, 0.9269, 0.8467], ["Ta", 0.1438, 0.7557, 0.1739], ["O", 0.6752, 0.4797, 0.3693], ["O", 0.1319, 0.4209, 0.3119], ["O", 0.3153, 0.6495, 0.6559], ["Ta", 0.2428, 0.9729, 0.781], ["O", 0.5842, 0.9739, 0.2953], ["O", 0.7255, 0.3211, 0.0569], ["Ta", 0.1784, 0.4973, 0.4569], ["Ta", 0.9982, 0.8228, 0.7298], ["O", 0.5011, 0.438, 0.1866], ["La", 0.9709, 0.4582, 0.711], ["O", 0.2073, 0.3901, 0.5922], ["O", 0.9023, 0.1544, 0.1787], ["O", 0.8601, 0.097, 0.9265], ["O", 0.567, 0.7403, 0.2893], ["O", 0.1602, 0.8585, 0.652], ["La", 0.5318, 0.5719, 0.5042], ["Ta", 0.682, 0.7424, 0.7304], ["Ta", 0.6601, 0.4129, 0.2108], ["O", 0.6383, 0.8101, 0.0649], ["O", 0.7243, 0.6781, 0.5818], ["Ta", 0.7161, 0.8455, 0.2248], ["O", 0.936, 0.7918, 0.5632], ["O", 0.1648, 0.6012, 0.0812], ["Ta", 0.4886, 0.8389, 0.9781], ["Ta", 0.7253, 0.1771, 0.9577], ["Ta", 0.7399, 0.469, 0.9408], ["Ta", 0.8298, 0.9289, 0.5351], ["O", 0.3289, 0.3276, 0.7946], ["O", 0.3144, 0.7396, 0.2291], ["O", 0.9571, 0.997, 0.6469], ["O", 0.9276, 0.515, 0.9649], ["O", 0.2636, 0.3692, 0.0227], ["O", 0.8403, 0.8244, 0.8039], ["O", 0.0349, 0.6995, 0.2765], ["O", 0.4374, 0.7625, 0.47], ["O", 0.06, 0.0017, 0.4214], ["O", 0.9881, 0.2387, 0.407], ["Ta", 0.2896, 0.7769, 0.56], ["La", 0.0223, 0.0296, 0.0562], ["O", 0.0477, 0.8076, 0.0448], ["O", 0.5848, 0.4341, 0.8723], ["Ta", 0.2851, 0.2383, 0.6413], ["O", 0.0062, 0.5099, 0.5101], ["O", 0.6338, 0.0783, 0.06], ["O", 0.039, 0.334, 0.0825], ["O", 0.5797, 0.867, 0.834], ["O", 0.3579, 0.1162, 0.79], ["O", 0.8412, 0.0868, 0.4829], ["O", 0.1619, 0.9311, 0.2125], ["O", 0.8527, 0.3833, 0.2672], ["O", 0.4346, 0.6866, 0.9661], ["O", 0.6111, 0.1871, 0.8287], ["O", 0.6154, 0.2379, 0.2576], ["O", 0.1602, 0.1168, 0.6848], ["O", 0.427, 0.1895, 0.0622], ["O", 0.3362, 0.9068, 0.9037], ["O", 0.364, 0.9161, 0.6622], ["O", 0.1876, 0.1255, 0.9463], ["Ta", 0.5211, 0.1027, 0.1959], ["Ta", 0.2007, 0.0497, 0.3417], ["O", 0.9552, 0.2596, 0.6285], ["O", 0.7062, 0.5363, 0.0926], ["O", 0.838, 0.9162, 0.1359], ["Ta", 0.4343, 0.8376, 0.2987], ["O", 0.3142, 0.9288, 0.4023], ["Ta", 0.027, 0.1313, 0.5498], ["Ta", 0.0955, 0.4691, 0.0004], ["O", 0.4168, 0.1865, 0.5698], ["La", 0.8544, 0.7326, 0.0116], ["O", 0.1975, 0.1739, 0.4806], ["O", 0.7524, 0.4304, 0.6261], ["O", 0.7938, 0.6995, 0.2187], ["O", 0.5032, 0.4181, 0.6503], ["La", 0.8728, 0.6421, 0.407], ["O", 0.0243, 0.6665, 0.7633], ["O", 0.1375, 0.4588, 0.843], ["O", 0.6519, 0.213, 0.6031], ["Ta", 0.6389, 0.3405, 0.7131], ["O", 0.7878, 0.8556, 0.3877]]}, "run_times": ["r²SCAN and HSE06 on the channel's crystal in our DFT code (8 atoms): 26 s on 16 vCPUs (Intel Xeon).", "melt, quench and vibrations of the glass with PET-MAD, 6 runs (96 atoms): 793 to 2,011 s each on 4 vCPUs (AMD EPYC, Intel Xeon).", "r²SCAN relaxation of the glass in our DFT code, 6 runs (96 atoms): 142 to 574 s each on 16 vCPUs (AMD EPYC, Intel Xeon).", "levels of the glass in our DFT code, once with HSE06 and twice with dielectric-dependent PBE0, 6 runs (96 atoms): 222 to 411 s each on 16 vCPUs (AMD EPYC, Intel Xeon).", "melt and quench of the insulator on the channel with PET-MAD, 10 runs (213 atoms): 1,100 to 1,289 s each on 16 vCPUs (AMD EPYC).", "r²SCAN relaxation of the stack in our DFT code, 10 runs (213 atoms): 117 to 407 s each on 16 vCPUs (AMD EPYC, Intel Xeon)."]}